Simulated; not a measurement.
{"property": "adsorption energy", "adsorbate": "SiMe3(NHSiMe3)", "adsorbate_name": "hexamethyldisilazane", "adsorbate_formula": "C6H19NSi2", "surface": "α-quartz SiO₂(0001) with 9.7 geminal silanols per nm²", "series": ["Adsorption of trimethylsilyl compounds, Me3SiX, on α-quartz SiO₂(0001) with 9.7 geminal silanols per nm², changing the group X", "Adsorption of SiMe3(NHSiMe3) on hydroxylated SiO₂, changing its form and face"], "definition": "The energy of the slab with one adsorbate, less those of the relaxed clean slab and the free adsorbate, so that a negative one means binding. It has no zero-point, thermal or spin–orbit term.", "method": "Plane-wave PAW DFT, with a dipole correction and Gaussian smearing of 0.01 eV, extrapolated to none. r²SCAN+rVV10 relaxed the slabs at a cutoff of 570 eV with the Γ point. rev-vdW-DF2, RPBE-D3, HSE06-D3 and ωB97M-V are self-consistent single points on those structures, at 510 eV (570 for ωB97M-V). D3 is the dftd3 library's, with zero damping for RPBE and Becke–Johnson damping for HSE06. The free adsorbate is in a box, at Γ, relaxed from a conformer that the learned potential OrbMol chose. The DFT code's cutoffs are the middle of a smooth edge, and its single points have its search for lower electronic states. The slab's runs have no spin, and that with the adsorbate was tested for a magnetic state.", "slab": "The slab was cut from the bulk crystal, with five planes of Si. Its lowest layers are held at the bulk's places, and their cut bonds are capped with OH. Its top was annealed with the learned potential PET-MAD-S 1.6, and r²SCAN+rVV10 then chose among several forms. Its cell has 35 Si, 84 O and 28 H, and one adsorbate on one side, which is 0.70 per nm².", "search": "The learned potential PET-MAD with D3 and another learned potential proposed poses from 240 starts and 48 further moves. DFT took a few steps in 10 trials, and went on to relax 4. The search was for the whole molecule, and didn't look for its reactions, whose products may lie much lower. Starts were put in contact, so a barrier may lie between the gas and a structure here.", "known_errors": "Against 14 measured energies of small molecules on hydroxylated silica, r²SCAN+rVV10 failed our check. It missed them by 0.51 eV on average (95% of their mean), mostly binding too strongly, and changes between like cases by 0.30 eV (326%). The other methods' errors in the energies were 83% in rev-vdW-DF2, 78% in RPBE-D3, 101% in HSE06-D3 and 93% in ωB97M-V. All but one of those cases set a powder against the best site of a small patch of glass, which has deep hollows and strained Si. They leave out additions across a Si–O bond, by a rule made after the first results. On quartz, the one crystal, r²SCAN+rVV10's error was 5%. None of those adsorbates had Si. In 76 adsorptions of molecules on silicon and, less often, its oxide and nitride, mostly weak ones, the mean differences from our values corrected to CCSD(T) were 8% (0.05 eV) for r²SCAN+rVV10, 10% for rev-vdW-DF2, 12% for ωB97M-V, 15% for RPBE-D3 and 17% for HSE06-D3. In 70 random cases, two searches that were at least as thorough as this one differed by over 0.05 eV in five (by up to 1.2 eV, or about 50%), and in a sixth only one of them found a minimum with the molecule whole. So a lower structure is missed in a few per cent or more. In 25 cases, 1.3 to 2 times the area moved the energy by 0.02 eV on average (1%), and 0.19 at most. In 27 cases on nine crystalline faces, a slab half as thick again moved it by 0.01 eV on average (1%) and 0.08 at most, but on rutile TiO₂(110) the thickness moved it by up to 0.3 eV (12%).", "adsorption_energy_eV": {"r²SCAN+rVV10": -0.77, "rev-vdW-DF2": -0.67, "RPBE-D3": -0.67, "HSE06-D3": -0.8, "ωB97M-V": -0.73}, "agreement": "The 5 functionals agree on the sign. They span 0.13 eV, or 17% of r²SCAN+rVV10's value.", "log10_of_the_desorption_rate_per_s": {"about": "Only an estimate, which takes the binding energy for the barrier. Its prefactor of 1e16 per second is assumed, and could be off by two or three powers of ten. Each 0.1 eV of error in the energy is about another, and r²SCAN+rVV10 mostly binds too strongly, so the true rate is probably higher, and may lie outside the range. A reaction may come first.", "150 °C": {"r²SCAN+rVV10": 7, "range_over_the_functionals": [6, 8]}, "300 °C": {"r²SCAN+rVV10": 9, "range_over_the_functionals": [9, 10]}}, "in_r²SCAN+rVV10": {"geometry": {"about": "A bond here is a distance within 0.4 Å of the sum of two covalent radii, or 0.3 Å with H.", "binding": "No atom of it is within bonding distance of the surface. It accepts 1 hydrogen bond.", "hydrogen_bonds_ang": [{"surface O–H···N": 1.73}], "height_of_its_lowest_C_over_the_outermost_O_ang": 2.09, "its_most_changed_bonds_free_and_adsorbed_ang": {"Si–N": [[1.732, 1.763], [1.732, 1.761]], "N–H": [[1.01, 1.021]], "Si–C": [[1.871, 1.861], [1.869, 1.861], [1.872, 1.865], [1.871, 1.866]]}, "largest_move_in_the_slab_but_for_H_ang": {"O": 0.31}, "shortest_distance_to_its_periodic_images_ang": 5.87}, "parts_of_the_energy_eV": {"straining_the_slab": 0.32, "straining_the_adsorbate": 0.11, "between_its_periodic_images_without_the_slab": -0.01, "joining_the_two_in_those_shapes": -1.19}, "rVV10's_term_within_the_whole_eV": -0.45, "bader_charges_e": {"net_on_the_adsorbate's_atoms": 0.09, "at_its_closest_bonds_before_and_after": {"surface H (which had bonds to 1 O)": [0.64, 0.64], "adsorbate N (which had bonds to 1 H and 2 Si)": [-1.99, -1.96]}}, "dipole_of_the_free_adsorbate_debye": 0.47, "shift_of_the_vacuum_level_on_adsorption_eV": -0.53, "other_relaxed_structures": [{"binding": "No atom of it is within bonding distance of the surface. It accepts 1 hydrogen bond.", "energy_from_the_same_zero_eV": -0.74}], "structure": {"about": "In Å, from the slab's nearest atom, with z along the outward normal.", "cell_ang": [[12.878, 0.0, 0.0], [-6.439, 11.153, 0.0], [0.0, 0.0, 33.0]], "adsorbate": ["Si -0.23 -1.66 2.22", "C 1.63 -1.55 2.26", "H 1.98 -0.79 2.96", "H 2.05 -2.51 2.59", "H 2.04 -1.33 1.28", "C -0.86 -1.94 3.96", "H -0.45 -1.23 4.67", "H -0.58 -2.95 4.29", "H -1.95 -1.87 4.01", "C -0.82 -3.04 1.12", "H -0.60 -2.82 0.08", "H -1.91 -3.17 1.20", "H -0.35 -3.99 1.38", "C -1.86 2.50 1.02", "Si -0.84 1.44 2.17", "C -1.62 1.52 3.88", "C 0.93 2.03 2.28", "N -0.86 -0.18 1.49", "H -1.53 2.38 -0.01", "H -1.78 3.55 1.28", "H -2.91 2.22 1.07", "H -2.61 1.08 3.88", "H -1.02 1.01 4.63", "H -1.72 2.57 4.18", "H 0.95 3.10 2.51", "H 1.47 1.88 1.35", "H 1.48 1.52 3.08", "H -1.75 -0.36 1.01"], "nearest_atoms_of_the_slab": ["H 0.00 0.00 0.00", "H 0.21 -4.82 -0.98", "H 1.51 -2.90 -1.09", "O -2.97 -0.40 -1.10", "H 0.69 1.90 -1.06", "H -1.62 4.75 -0.96", "O 1.91 -2.02 -1.21", "O -1.31 -3.03 -2.43", "O -2.22 1.68 -2.44", "O -4.44 1.85 -1.03", "O -3.52 -3.09 -0.98", "O 1.16 -4.63 -0.97", "O 0.49 0.26 -0.84", "H -4.02 3.51 -1.10", "O 1.02 2.82 -1.22", "H -3.32 -1.31 -1.10", "O -0.67 4.96 -0.97", "H 3.88 -1.66 -0.97", "O -1.81 -5.21 -1.28", "H 2.91 3.14 -1.00", "Si -2.55 -3.95 -1.98", "Si 0.25 4.03 -1.96", "O -3.61 4.39 -1.25", "Si -3.52 0.85 -1.95", "H -5.39 1.64 -1.03", "Si 1.21 -0.73 -1.90", "H -4.48 -3.30 -1.03", "O -0.69 3.62 -3.22"]}}, "orbital_levels_from_the_vacuum_eV": {"about": "A thin slab's edges differ from a thick crystal's, and may be those of either face. An empty level within 1.2 eV of the vacuum is left out.", "r²SCAN+rVV10": {"clean_slab_over_the_whole_zone": {"highest_filled": -8.37, "lowest_empty": -1.91}, "free_adsorbate": {"highest_filled": -5.75}, "with_the_adsorbate_on_the_mesh": {"highest_filled": -6.44, "lowest_empty": -1.38, "shares_of_those_on_the_adsorbate": [0.89, 0.04]}}, "HSE06": {"clean_slab_over_the_whole_zone": {"highest_filled": -9.29, "lowest_empty": -1.64}, "free_adsorbate": {"highest_filled": -6.41}, "with_the_adsorbate_on_the_mesh": {"highest_filled": -7.08, "shares_of_those_on_the_adsorbate": [0.9]}}}, "runs_below": "They are those on the slab with its adsorbate, and any that ran out of memory. The references' had like inputs, and are left out with their warnings. The first steps were stopped after six on purpose, which the DFT code can call a failure.", "run_times": ["run in the DFT code that needed more memory, 3 runs: 43 to 147 s each on 8 vCPUs (AMD EPYC).", "relaxations with a learned potential, and not DFT (175 atoms): 93 s on one shared H100.", "search for poses with the learned potential PET-MAD-S 1.6.0 and D3 (175 atoms): 2,577 s on 16 vCPUs (AMD EPYC).", "r²SCAN+rVV10 first steps from several poses in the DFT code, 3 runs (175 atoms): 208 to 445 s each on 8 vCPUs (AMD EPYC).", "r²SCAN+rVV10 relaxation, 4 runs (175 atoms): 56 to 339 s each on 8 vCPUs (AMD EPYC).", "r²SCAN+rVV10 single point, 2 runs (175 atoms): 82 to 186 s each on 16 vCPUs (AMD EPYC).", "rev-vdW-DF2 and RPBE single points (175 atoms): 80 s on 8 vCPUs (AMD EPYC).", "HSE06 single point (175 atoms): 16 s on one H100.", "ωB97M-V single point (175 atoms): 24 s on one H100."]}